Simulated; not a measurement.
{"formula": "Ca2MgRh4Ge3", "space_group": "P-4m2", "property": "plasma frequency and Fermi velocity", "method": {"name": "r²SCAN", "program": "The DFT code and BoltzTraP2 26.3.1", "known_error": "In our tests on 28 metals, its plasma frequencies missed the measured ones by 13% in the median and were mostly too high, most of all in the magnets Fe and FeSn, at 1.7 and 2.6 times the measured."}, "notes": ["BoltzTraP2 interpolated the bands from 126 irreducible k-points. The sums over the Fermi surface are at 300 K, without spin–orbit coupling. The plasma frequency is Drude's, unscreened. All electrons are taken to have one mean free path λ, which isn't calculated. Correlations that make electrons heavier are left out."], "values": {"plasma_frequency_eV": 3.87, "rms_fermi_velocity_1e5_m_per_s": 5.34, "resistivity_times_mean_free_path_1e-16_ohm_m2": 18.1, "lowest_plasma_frequency_eV": 3.75, "highest_plasma_frequency_eV": 3.93, "resistivity_times_mean_free_path_along_best_axis_1e-16_ohm_m2": 17.0, "resistivity_times_mean_free_path_along_worst_axis_1e-16_ohm_m2": 20.9}, "structure": {"cell": {"a": 4.152, "c": 10.452}, "sites": [["Ca", "2g", 0, 0.5, 0.2555], ["Mg", "1a", 0, 0, 0], ["Rh", "1c", 0.5, 0.5, 0.5], ["Rh", "1d", 0, 0, 0.5], ["Rh", "2g", 0, 0.5, 0.8581], ["Ge", "1b", 0.5, 0.5, 0], ["Ge", "2g", 0, 0.5, 0.6245]], "relaxed_in": "r²SCAN", "starting_structure": "a calculated one from the Alexandria database"}, "ground_state": {"method": "r²SCAN", "program": "dft", "energy_above_hull_meV_per_atom": 16, "magnetic_order": "none"}, "notes_on_the_results": {"notes": ["The plasma frequency is 3.93 eV in the ab plane and 3.75 along c, with a root mean square of 3.87. On their own k-mesh, these sums have 0.36 states per eV and atom at the Fermi level.", "The resistivity times λ is 17.0 × 10⁻¹⁶ Ω m² in the ab plane and 20.9 along c, with a harmonic mean of 18.1."]}, "run_times": {"this_property": ["r²SCAN single point with band energies (10 atoms, 256 k-points, bands at 50 k-points): 29 s on 4 vCPUs (AMD EPYC).", "r²SCAN single point with band energies, 2 runs (10 atoms, 256 k-points): 16 s (bands at 126 k-points) and 30 s (bands at 320 k-points) on 16 vCPUs (AMD EPYC).", "BoltzTraP2, band interpolation and Boltzmann transport, 2 runs (10 atoms): 4 s (8 bands, 50 irreducible k-points) and 4 s (9 bands, 126 irreducible k-points) on 4 vCPUs (AMD EPYC).", "Together these used 15 vCPU-minutes."]}}